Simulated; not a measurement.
{"series": "HfO2 with 4 Al on cation sites and 2 anion vacancies, in a cell of 32 formula units, stress-free", "what_changes": "the dopants' arrangement", "about": "These values are gathered from the members' own records, and the series may have further members that aren't given here. A pair of members is compared in the methods that have both. The methods disagree on it if two put it in opposite orders, each by more than any stated margin, and it's otherwise too close to tell if one is within that margin. Signs are counted likewise. A percentage is null where the mean size is within the margin. Agreement between methods doesn't show that they're right.", "quantities": [{"quantity": "the monoclinic (P2₁/c) phase's energy over the polar phase's, in meV per formula unit", "methods_and_checks": ["DFT, from structures that the learned potential PET-MAD proposed. Each semilocal functional has its own relaxations, and any other method is a single point on those of r²SCAN+rVV10. The nearest checks against measurements follow, for r²SCAN+rVV10. The tetragonal phase's energy over the monoclinic's at 0 K, against the heats of that change in hot HfO2 and ZrO2: 28% too high on 2 values (mark 30%); the change is 98% off. This missed our marks. Whether the dopants with which one lab found a high remanent polarisation (Y, La, Sr, Ba, Nd, Sm and Er) favour polar over monoclinic HfO2, at 6.25%, more than those with a low one (Al, Ga, In, Mg, Co and Ni): 42 of 42 pairs go the right way. This met our marks. The order within either group wasn't tested. Which way HfO2's phases move with more Y, Sr, Ba, Mg or Ce, against experiment: 5 of 6 go the right way. This met our marks. The wrong one is Mg's."], "members": [{"member": "in quasi-random arrangement 1", "note": "Its own record lists a doubt. Of two searches for the stress-free polar phase, before any neutral vacancy was added, the less distorted cell was kept, which lay 17% of the way to another phase or variant. The other, at 26%, was 27 meV per formula unit lower in r²SCAN+rVV10.", "r²SCAN": -59.0, "PBEsol": -64.2, "LDA": -59.8, "HSE06": -61.2}, {"member": "in quasi-random arrangement 2", "PBEsol": -54.9, "LDA": -47.3, "HSE06": -59.5}, {"member": "in quasi-random arrangement 3", "r²SCAN": -50.8, "PBEsol": -55.2, "LDA": -49.3, "HSE06": -58.1}, {"member": "clustered on neighbouring sites", "r²SCAN": -44.7, "PBEsol": -48.5, "LDA": -41.1, "HSE06": -52.2}, {"member": "filling adjacent cation planes in turn, normal to the polar phase's a axis", "r²SCAN": -69.5, "PBEsol": -72.9, "LDA": -68.8, "HSE06": -74.8}, {"member": "filling adjacent cation planes in turn, normal to the polar phase's b axis", "r²SCAN": -60.2, "PBEsol": -57.0, "LDA": -45.2, "HSE06": -71.8}, {"member": "filling adjacent cation planes in turn, normal to the polar phase's c axis", "PBEsol": -38.2, "LDA": -25.0, "HSE06": -49.8}]}, {"quantity": "the tetragonal (P4₂/nmc) phase's energy over the polar phase's, in meV per formula unit", "methods_and_checks": ["DFT, from structures that the learned potential PET-MAD proposed. Each semilocal functional has its own relaxations, and any other method is a single point on those of r²SCAN+rVV10. The nearest checks against measurements follow, for r²SCAN+rVV10. The tetragonal phase's energy over the monoclinic's at 0 K, against the heats of that change in hot HfO2 and ZrO2: 28% too high on 2 values (mark 30%); the change is 98% off. This missed our marks. Whether the dopants with which one lab found a high remanent polarisation (Y, La, Sr, Ba, Nd, Sm and Er) favour polar over monoclinic HfO2, at 6.25%, more than those with a low one (Al, Ga, In, Mg, Co and Ni): 42 of 42 pairs go the right way. This met our marks. The order within either group wasn't tested. Which way HfO2's phases move with more Y, Sr, Ba, Mg or Ce, against experiment: 5 of 6 go the right way. This met our marks. The wrong one is Mg's."], "members": [{"member": "in quasi-random arrangement 1", "note": "Its own record lists a doubt. Of two searches for the stress-free polar phase, before any neutral vacancy was added, the less distorted cell was kept, which lay 17% of the way to another phase or variant. The other, at 26%, was 27 meV per formula unit lower in r²SCAN+rVV10. The cell that is listed as tetragonal is so only on average. It has distorted with the cell's own period, and only 43% of the Hf and Zr that could have eight bonds keep them. An undistorted tetragonal phase would lie higher.", "r²SCAN": -47.7, "PBEsol": -45.7, "LDA": -51.5, "HSE06": -52.6}, {"member": "in quasi-random arrangement 2", "note": "Its own record lists a doubt. The cell that is listed as tetragonal is so only on average. It has distorted with the cell's own period, and only 43% of the Hf and Zr that could have eight bonds keep them. An undistorted tetragonal phase would lie higher.", "r²SCAN": -27.3, "PBEsol": -25.3, "LDA": -26.6, "HSE06": -31.5}, {"member": "in quasi-random arrangement 3", "note": "Its own record lists a doubt. The cell that is listed as tetragonal is so only on average. It has distorted with the cell's own period, and only 48% of the Hf and Zr that could have eight bonds keep them. An undistorted tetragonal phase would lie higher.", "r²SCAN": -18.4, "PBEsol": -20.0, "HSE06": -22.8}, {"member": "clustered on neighbouring sites", "note": "Its own record lists a doubt. The cell that is listed as tetragonal is so only on average. It has distorted with the cell's own period, and only 48% of the Hf and Zr that could have eight bonds keep them. An undistorted tetragonal phase would lie higher.", "r²SCAN": -1.7, "PBEsol": -0.7, "LDA": -3.2, "HSE06": -6.1}, {"member": "filling adjacent cation planes in turn, normal to the polar phase's a axis", "note": "Its own record lists a doubt. The cell that is listed as tetragonal is so only on average. It has distorted with the cell's own period, and only 57% of the Hf and Zr that could have eight bonds keep them. An undistorted tetragonal phase would lie higher.", "r²SCAN": 14.9, "PBEsol": 7.2, "LDA": -0.8, "HSE06": 13.9}, {"member": "filling adjacent cation planes in turn, normal to the polar phase's b axis", "r²SCAN": -2.0, "PBEsol": -5.7, "LDA": -16.1, "HSE06": -6.9}, {"member": "filling adjacent cation planes in turn, normal to the polar phase's c axis", "note": "Its own record lists a doubt. The cell that is listed as tetragonal is so only on average. It has distorted with the cell's own period, and only 62% of the Hf and Zr that could have eight bonds keep them. An undistorted tetragonal phase would lie higher.", "r²SCAN": 2.2, "PBEsol": 4.5, "LDA": 6.1, "HSE06": -0.9}]}, {"quantity": "the polar phase's gap, in eV", "methods_and_checks": ["DFT, from structures that the learned potential PET-MAD proposed. Each semilocal functional has its own relaxations, and any other method is a single point on those of r²SCAN+rVV10. The gap counts a defect's level. The nearest checks against measurements follow. The HSE06 gap, against a film of Hf0.5Zr0.5O2: 6% too high on 1 value (mark 10%). This met our marks."], "members": [{"member": "in quasi-random arrangement 1", "note": "Its own record lists a doubt. Of two searches for the stress-free polar phase, before any neutral vacancy was added, the less distorted cell was kept, which lay 17% of the way to another phase or variant. The other, at 26%, was 27 meV per formula unit lower in r²SCAN+rVV10.", "r²SCAN+rVV10": 4.35, "r²SCAN": 4.43, "PBEsol": 3.87, "LDA": 3.81, "HSE06": 5.51}, {"member": "in quasi-random arrangement 2", "r²SCAN+rVV10": 4.41, "r²SCAN": 4.5, "PBEsol": 3.93, "LDA": 3.87, "HSE06": 5.58}, {"member": "in quasi-random arrangement 3", "r²SCAN+rVV10": 4.72, "r²SCAN": 4.79, "PBEsol": 4.16, "LDA": 4.13, "HSE06": 5.85}, {"member": "clustered on neighbouring sites", "r²SCAN+rVV10": 4.38, "r²SCAN": 4.45, "PBEsol": 3.92, "LDA": 3.87, "HSE06": 5.55}, {"member": "filling adjacent cation planes in turn, normal to the polar phase's a axis", "r²SCAN+rVV10": 4.64, "r²SCAN": 4.7, "PBEsol": 4.13, "LDA": 4.09, "HSE06": 5.84}, {"member": "filling adjacent cation planes in turn, normal to the polar phase's b axis", "r²SCAN+rVV10": 4.45, "r²SCAN": 4.55, "PBEsol": 3.99, "LDA": 3.95, "HSE06": 5.63}, {"member": "filling adjacent cation planes in turn, normal to the polar phase's c axis", "r²SCAN+rVV10": 4.41, "r²SCAN": 4.44, "PBEsol": 3.94, "LDA": 3.94, "HSE06": 5.61}], "agreement": {"margin": 0.03, "all methods": {"on_each_member's_sign": {"agree": 7, "disagree": 0}, "on_each_pair's_order": {"agree": 14, "too_close_to_tell": 6}}, "r²SCAN against r²SCAN+rVV10": {"on_each_member's_sign": {"agree": 7, "disagree": 0}, "on_each_pair's_order": {"agree": 16, "disagree": 0, "too_close_to_tell": 5}, "mean_difference": 0.0714, "mean_absolute_difference_as_percent_of_the_mean_size": 1.6, "mean_absolute_difference_in_changes_between_members_as_percent_of_their_mean_size": 16.8}, "PBEsol against r²SCAN+rVV10": {"on_each_member's_sign": {"agree": 7, "disagree": 0}, "on_each_pair's_order": {"agree": 16, "disagree": 0, "too_close_to_tell": 5}, "mean_difference": -0.489, "mean_absolute_difference_as_percent_of_the_mean_size": 10.9, "mean_absolute_difference_in_changes_between_members_as_percent_of_their_mean_size": 24.6}, "LDA against r²SCAN+rVV10": {"on_each_member's_sign": {"agree": 7, "disagree": 0}, "on_each_pair's_order": {"agree": 16, "disagree": 0, "too_close_to_tell": 5}, "mean_difference": -0.529, "mean_absolute_difference_as_percent_of_the_mean_size": 11.8, "mean_absolute_difference_in_changes_between_members_as_percent_of_their_mean_size": 29.3}, "HSE06 against r²SCAN+rVV10": {"on_each_member's_sign": {"agree": 7, "disagree": 0}, "on_each_pair's_order": {"agree": 15, "disagree": 0, "too_close_to_tell": 6}, "mean_difference": 1.17, "mean_absolute_difference_as_percent_of_the_mean_size": 26.2, "mean_absolute_difference_in_changes_between_members_as_percent_of_their_mean_size": 18.0}}}, {"quantity": "the barrier to uniform reversal by the tetragonal structure, in meV per formula unit", "methods_and_checks": ["DFT, from structures that the learned potential PET-MAD proposed. Each semilocal functional has its own relaxations, and any other method is a single point on those of r²SCAN+rVV10. A barrier is its top over the starting state, so it leaves out the larger climb from any lower structure on the way. Barriers have no measured values. The nearest checks against measurements follow, for r²SCAN+rVV10. The steepest slope of a uniform reversal's energy against its polarisation, on the route where it's least, against the coercive fields along c of (111) HfO2 films with Ce, Y or Zr: 7.7 times as large on 5 values (mark 50%). This missed our marks. Films switch by nuclei and moving walls."], "members": [{"member": "in quasi-random arrangement 1", "note": "No value, as the reversed state relaxed to a structure nearer to the tetragonal phase."}, {"member": "in quasi-random arrangement 2", "note": "No value, as the reversed state relaxed to a structure nearer to the tetragonal phase."}, {"member": "in quasi-random arrangement 3", "note": "No value, as the reversed state relaxed to a structure nearer to the tetragonal phase."}, {"member": "clustered on neighbouring sites", "r²SCAN+rVV10": 57.4, "r²SCAN": 51.9, "PBEsol": 55.0, "LDA": 60.9, "HSE06": 46.1}, {"member": "filling adjacent cation planes in turn, normal to the polar phase's a axis", "r²SCAN+rVV10": 54.3, "r²SCAN": 49.7, "PBEsol": 50.8, "LDA": 55.5, "HSE06": 46.5}, {"member": "filling adjacent cation planes in turn, normal to the polar phase's b axis", "r²SCAN+rVV10": 77.3, "r²SCAN": 72.1, "PBEsol": 71.6, "LDA": 75.5, "HSE06": 68.9}, {"member": "filling adjacent cation planes in turn, normal to the polar phase's c axis", "note": "No value, as the reversed state relaxed to a structure nearer to the tetragonal phase."}], "agreement": {"margin": 2.0, "all methods": {"on_each_member's_sign": {"agree": 3, "disagree": 0}, "on_each_pair's_order": {"agree": 2, "disagree": 0}}, "r²SCAN against r²SCAN+rVV10": {"on_each_member's_sign": {"agree": 3, "disagree": 0}, "on_each_pair's_order": {"agree": 3, "disagree": 0}, "mean_difference": -5.1, "mean_absolute_difference_as_percent_of_the_mean_size": 8.1, "mean_absolute_difference_in_changes_between_members_as_percent_of_their_mean_size": 3.9}, "PBEsol against r²SCAN+rVV10": {"on_each_member's_sign": {"agree": 3, "disagree": 0}, "on_each_pair's_order": {"agree": 3, "disagree": 0}, "mean_difference": -3.87, "mean_absolute_difference_as_percent_of_the_mean_size": 6.1, "mean_absolute_difference_in_changes_between_members_as_percent_of_their_mean_size": 14.3}, "LDA against r²SCAN+rVV10": {"on_each_member's_sign": {"agree": 3, "disagree": 0}, "on_each_pair's_order": {"agree": 3, "disagree": 0}, "mean_difference": 0.967, "mean_absolute_difference_as_percent_of_the_mean_size": 3.4}, "HSE06 against r²SCAN+rVV10": {"on_each_member's_sign": {"agree": 3, "disagree": 0}, "on_each_pair's_order": {"agree": 2, "disagree": 0}, "mean_difference": -9.17, "mean_absolute_difference_as_percent_of_the_mean_size": 14.6, "mean_absolute_difference_in_changes_between_members_as_percent_of_their_mean_size": 15.2}}}, {"quantity": "the barrier to uniform reversal across the cation planes, in meV per formula unit", "methods_and_checks": ["DFT, from structures that the learned potential PET-MAD proposed. Each semilocal functional has its own relaxations, and any other method is a single point on those of r²SCAN+rVV10. A barrier is its top over the starting state, so it leaves out the larger climb from any lower structure on the way. Barriers have no measured values. The nearest checks against measurements follow, for r²SCAN+rVV10. The steepest slope of a uniform reversal's energy against its polarisation, on the route where it's least, against the coercive fields along c of (111) HfO2 films with Ce, Y or Zr: 7.7 times as large on 5 values (mark 50%). This missed our marks. Films switch by nuclei and moving walls."], "members": [{"member": "in quasi-random arrangement 1", "note": "Its own record lists a doubt. Of two searches for the stress-free polar phase, before any neutral vacancy was added, the less distorted cell was kept, which lay 17% of the way to another phase or variant. The other, at 26%, was 27 meV per formula unit lower in r²SCAN+rVV10.", "r²SCAN+rVV10": 178.2, "r²SCAN": 197.0, "PBEsol": 173.5, "LDA": 161.5, "HSE06": 215.0}, {"member": "in quasi-random arrangement 2", "r²SCAN+rVV10": 168.8, "r²SCAN": 181.4, "PBEsol": 164.8, "LDA": 159.1, "HSE06": 195.0}, {"member": "in quasi-random arrangement 3", "note": "No value, as the reversed state relaxed to a structure nearer to the tetragonal phase."}, {"member": "clustered on neighbouring sites", "r²SCAN+rVV10": 172.0, "r²SCAN": 187.4, "PBEsol": 168.1, "LDA": 146.8, "HSE06": 201.9}, {"member": "filling adjacent cation planes in turn, normal to the polar phase's a axis", "r²SCAN+rVV10": 187.5, "r²SCAN": 204.7, "PBEsol": 183.5, "LDA": 176.5, "HSE06": 220.0}, {"member": "filling adjacent cation planes in turn, normal to the polar phase's b axis", "note": "Its own record lists a doubt. On the route across the cation planes, in r²SCAN, an atom ends on another site than its own, as when it fills a vacancy. That hop is part of the route's energies and of the charge that it moves.", "r²SCAN+rVV10": 183.0, "r²SCAN": 201.4, "PBEsol": 178.9, "LDA": 172.6, "HSE06": 210.2}, {"member": "filling adjacent cation planes in turn, normal to the polar phase's c axis", "r²SCAN+rVV10": 121.4, "r²SCAN": 131.4, "PBEsol": 118.9, "LDA": 115.5, "HSE06": 145.3}], "agreement": {"margin": 2.0, "all methods": {"on_each_member's_sign": {"agree": 6, "disagree": 0}, "on_each_pair's_order": {"agree": 13, "disagree": 2}}, "r²SCAN against r²SCAN+rVV10": {"on_each_member's_sign": {"agree": 6, "disagree": 0}, "on_each_pair's_order": {"agree": 15, "disagree": 0}, "mean_difference": 15.4, "mean_absolute_difference_as_percent_of_the_mean_size": 9.1, "mean_absolute_difference_in_changes_between_members_as_percent_of_their_mean_size": 16.7}, "PBEsol against r²SCAN+rVV10": {"on_each_member's_sign": {"agree": 6, "disagree": 0}, "on_each_pair's_order": {"agree": 15, "disagree": 0}, "mean_difference": -3.87, "mean_absolute_difference_as_percent_of_the_mean_size": 2.3, "mean_absolute_difference_in_changes_between_members_as_percent_of_their_mean_size": 3.1}, "LDA against r²SCAN+rVV10": {"on_each_member's_sign": {"agree": 6, "disagree": 0}, "on_each_pair's_order": {"agree": 14}, "mean_difference": -13.2, "mean_absolute_difference_as_percent_of_the_mean_size": 7.8, "mean_absolute_difference_in_changes_between_members_as_percent_of_their_mean_size": 31.1}, "HSE06 against r²SCAN+rVV10": {"on_each_member's_sign": {"agree": 6, "disagree": 0}, "on_each_pair's_order": {"agree": 14}, "mean_difference": 29.4, "mean_absolute_difference_as_percent_of_the_mean_size": 17.5, "mean_absolute_difference_in_changes_between_members_as_percent_of_their_mean_size": 22.7}}}, {"quantity": "the barrier on the lowest free path found, in meV per formula unit", "methods_and_checks": ["DFT, from structures that the learned potential PET-MAD proposed. Each semilocal functional has its own relaxations, and any other method is a single point on those of r²SCAN+rVV10. A barrier is its top over the starting state, so it leaves out the larger climb from any lower structure on the way. On a free path the rows of atoms needn't reverse in step, so its barrier depends on the cell's size. The main method is r²SCAN+rVV10. The other methods have only the saddle that is highest in the main one. Barriers have no measured values. The nearest checks against measurements follow, for r²SCAN+rVV10. The steepest slope of a uniform reversal's energy against its polarisation, on the route where it's least, against the coercive fields along c of (111) HfO2 films with Ce, Y or Zr: 7.7 times as large on 5 values (mark 50%). This missed our marks. Films switch by nuclei and moving walls."], "members": [{"member": "in quasi-random arrangement 1", "note": "Not every route had a reversed state to search towards. Its own record lists a doubt. Of two searches for the stress-free polar phase, before any neutral vacancy was added, the less distorted cell was kept, which lay 17% of the way to another phase or variant. The other, at 26%, was 27 meV per formula unit lower in r²SCAN+rVV10. In LDA no saddle was found near the free path's top, so it has no value there.", "r²SCAN+rVV10": 72.5, "r²SCAN": 80.1, "PBEsol": 69.2, "HSE06": 87.0}, {"member": "in quasi-random arrangement 2", "note": "Not every route had a reversed state to search towards.", "r²SCAN+rVV10": 86.9, "r²SCAN": 86.4, "PBEsol": 82.7, "LDA": 86.7, "HSE06": 88.8}, {"member": "in quasi-random arrangement 3", "note": "No value, for a reason that its own record gives."}, {"member": "clustered on neighbouring sites", "r²SCAN+rVV10": 47.2, "r²SCAN": 42.2, "PBEsol": 46.5, "LDA": 49.6, "HSE06": 39.6}, {"member": "filling adjacent cation planes in turn, normal to the polar phase's a axis", "note": "Its own record lists a doubt. The structure found as the free path's top lies no higher than an end of its path in r²SCAN (18.7 meV per formula unit) and HSE06 (14.2 meV per formula unit), so it's no top there, and isn't given as a barrier.", "r²SCAN+rVV10": 22.2, "LDA": 27.5}, {"member": "filling adjacent cation planes in turn, normal to the polar phase's b axis", "note": "The free path began as the route with the layers changing roles. Its own record lists a doubt. On the route with the layers changing roles, in r²SCAN+rVV10, r²SCAN, PBEsol and LDA, an atom ends on another site than its own, as when it fills a vacancy. That hop is part of the route's energies and of the charge that it moves.", "r²SCAN": 20.8, "PBEsol": 22.0, "LDA": 22.7, "HSE06": 19.0}, {"member": "filling adjacent cation planes in turn, normal to the polar phase's c axis", "note": "Not every route had a reversed state to search towards.", "r²SCAN+rVV10": 37.6, "r²SCAN": 33.5, "PBEsol": 38.6, "LDA": 42.8, "HSE06": 30.6}]}, {"quantity": "the polarisation that reverses by the tetragonal structure, in μC/cm²", "methods_and_checks": ["DFT, from structures that the learned potential PET-MAD proposed. Each semilocal functional has its own relaxations, and any other method is a single point on those of r²SCAN+rVV10. The nearest checks against measurements follow, for r²SCAN+rVV10. The polarisation by the tetragonal route, against spontaneous ones inferred from Y-doped HfO2 films: 12% off on 3 values (mark 20%). This met our marks. That polarisation, against √3 times the remanent one of (111) HfO2 films with Ce, Y or Zr: 2.1 times as large on 5 values (mark 20%); the changes are 46% off; 2 of 2 go the right way. This missed our marks. A remanent value counts only the part of a film that is polar and switches."], "members": [{"member": "in quasi-random arrangement 1", "note": "No value, as the reversed state relaxed to a structure nearer to the tetragonal phase."}, {"member": "in quasi-random arrangement 2", "note": "No value, as the reversed state relaxed to a structure nearer to the tetragonal phase."}, {"member": "in quasi-random arrangement 3", "note": "No value, as the reversed state relaxed to a structure nearer to the tetragonal phase."}, {"member": "clustered on neighbouring sites", "r²SCAN+rVV10": 40.4, "r²SCAN": 37.3, "PBEsol": 40.8, "LDA": 44.9}, {"member": "filling adjacent cation planes in turn, normal to the polar phase's a axis", "r²SCAN+rVV10": 35.8, "r²SCAN": 30.3, "PBEsol": 36.6, "LDA": 41.6}, {"member": "filling adjacent cation planes in turn, normal to the polar phase's b axis", "r²SCAN+rVV10": 42.1, "r²SCAN": 40.0, "PBEsol": 42.5, "LDA": 45.1}, {"member": "filling adjacent cation planes in turn, normal to the polar phase's c axis", "note": "No value, as the reversed state relaxed to a structure nearer to the tetragonal phase."}], "agreement": {"margin": 0.3, "all methods": {"on_each_member's_sign": {"agree": 3, "disagree": 0}, "on_each_pair's_order": {"agree": 2, "disagree": 0}}, "r²SCAN against r²SCAN+rVV10": {"on_each_member's_sign": {"agree": 3, "disagree": 0}, "on_each_pair's_order": {"agree": 3, "disagree": 0}, "mean_difference": -3.57, "mean_absolute_difference_as_percent_of_the_mean_size": 9.0, "mean_absolute_difference_in_changes_between_members_as_percent_of_their_mean_size": 54.0}, "PBEsol against r²SCAN+rVV10": {"on_each_member's_sign": {"agree": 3, "disagree": 0}, "on_each_pair's_order": {"agree": 3, "disagree": 0}, "mean_difference": 0.533, "mean_absolute_difference_as_percent_of_the_mean_size": 1.4, "mean_absolute_difference_in_changes_between_members_as_percent_of_their_mean_size": 6.3}, "LDA against r²SCAN+rVV10": {"on_each_member's_sign": {"agree": 3, "disagree": 0}, "on_each_pair's_order": {"agree": 2, "disagree": 0}, "mean_difference": 4.43, "mean_absolute_difference_as_percent_of_the_mean_size": 11.2, "mean_absolute_difference_in_changes_between_members_as_percent_of_their_mean_size": 44.4}}}, {"quantity": "the polarisation that reverses across the cation planes, in μC/cm²", "methods_and_checks": ["DFT, from structures that the learned potential PET-MAD proposed. Each semilocal functional has its own relaxations, and any other method is a single point on those of r²SCAN+rVV10. The nearest checks against measurements follow, for r²SCAN+rVV10. The polarisation by the tetragonal route, against spontaneous ones inferred from Y-doped HfO2 films: 12% off on 3 values (mark 20%). This met our marks. That polarisation, against √3 times the remanent one of (111) HfO2 films with Ce, Y or Zr: 2.1 times as large on 5 values (mark 20%); the changes are 46% off; 2 of 2 go the right way. This missed our marks. A remanent value counts only the part of a film that is polar and switches."], "members": [{"member": "in quasi-random arrangement 1", "note": "Its own record lists a doubt. Of two searches for the stress-free polar phase, before any neutral vacancy was added, the less distorted cell was kept, which lay 17% of the way to another phase or variant. The other, at 26%, was 27 meV per formula unit lower in r²SCAN+rVV10.", "r²SCAN+rVV10": 83.2, "r²SCAN": 85.8, "PBEsol": 82.6, "LDA": 81.7}, {"member": "in quasi-random arrangement 2", "r²SCAN+rVV10": 77.7, "r²SCAN": 79.1, "PBEsol": 76.8, "LDA": 76.3}, {"member": "in quasi-random arrangement 3", "note": "No value, as the reversed state relaxed to a structure nearer to the tetragonal phase."}, {"member": "clustered on neighbouring sites", "r²SCAN+rVV10": 82.8, "r²SCAN": 85.1, "PBEsol": 82.4, "LDA": 80.7}, {"member": "filling adjacent cation planes in turn, normal to the polar phase's a axis", "r²SCAN+rVV10": 82.7, "r²SCAN": 84.4, "PBEsol": 82.1, "LDA": 81.5}, {"member": "filling adjacent cation planes in turn, normal to the polar phase's b axis", "note": "Its own record lists a doubt. On the route across the cation planes, in r²SCAN, an atom ends on another site than its own, as when it fills a vacancy. That hop is part of the route's energies and of the charge that it moves.", "r²SCAN+rVV10": 74.9, "r²SCAN": 74.8, "PBEsol": 74.5, "LDA": 74.2}, {"member": "filling adjacent cation planes in turn, normal to the polar phase's c axis", "r²SCAN+rVV10": 74.7, "r²SCAN": 76.1, "PBEsol": 73.8, "LDA": 73.4}], "agreement": {"margin": 0.3, "all methods": {"on_each_member's_sign": {"agree": 6, "disagree": 0}, "on_each_pair's_order": {"agree": 11, "disagree": 2, "too_close_to_tell": 2}}, "r²SCAN against r²SCAN+rVV10": {"on_each_member's_sign": {"agree": 6, "disagree": 0}, "on_each_pair's_order": {"agree": 13, "disagree": 0, "too_close_to_tell": 2}, "mean_difference": 1.55, "mean_absolute_difference_as_percent_of_the_mean_size": 2.0, "mean_absolute_difference_in_changes_between_members_as_percent_of_their_mean_size": 23.2}, "PBEsol against r²SCAN+rVV10": {"on_each_member's_sign": {"agree": 6, "disagree": 0}, "on_each_pair's_order": {"agree": 12, "disagree": 0, "too_close_to_tell": 3}, "mean_difference": -0.633, "mean_absolute_difference_as_percent_of_the_mean_size": 0.8, "mean_absolute_difference_in_changes_between_members_as_percent_of_their_mean_size": 5.6}, "LDA against r²SCAN+rVV10": {"on_each_member's_sign": {"agree": 6, "disagree": 0}, "on_each_pair's_order": {"agree": 12, "disagree": 0, "too_close_to_tell": 3}, "mean_difference": -1.37, "mean_absolute_difference_as_percent_of_the_mean_size": 1.7, "mean_absolute_difference_in_changes_between_members_as_percent_of_their_mean_size": 11.2}}}]}